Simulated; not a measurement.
{"formula": "Ba2NdAlO5", "space_group": "P2_1", "property": "elastic stiffness", "method": {"name": "r²SCAN, from the stresses under strains of about 1% with the atoms relaxed, at 0 K", "program": "our DFT code", "known_error": "In our tests of r²SCAN on semiconductors and insulators without moments, the bulk modulus was typically 6% from the measured one (167 crystals), and the shear modulus 4%, mostly too high (57)."}, "notes": ["The constants are the independent ones, in Voigt's notation, with x along a and y in the plane of a and b.", "The first three moduli are a polycrystal's, as Hill's means of Reuss's and Voigt's bounds, and they give the sound speeds and the Debye temperature. The hydrostatic bulk modulus is a single crystal's, in the limit of zero pressure. The minimum conductivity is Cahill's estimate of what vibrations alone would carry in the same solid fully disordered, at high temperature, and isn't the crystal's.", "An elastically stable crystal can still have unstable vibrations.", "With 4f held in the core, any softening from those electrons' order or their response to a strain is left out. In our tests on 19 such crystals of trivalent lanthanides, eight of them elements, the bulk modulus was typically 4% from the measured one.", "The remaining notes are on the crystal's structure and ground state.", "Nd is calculated as trivalent, with its 4f electrons held in the core, so their moment and levels are left out. Its PAW file is pslibrary's, regenerated with an added f projector that was set by agreement with VASP.", "The gap in r²SCAN is usually too narrow, but the 4f levels that are left out, above all Pr's and Tb's, can really lie inside a wide gap, and make the real one narrower still."], "values": {"bulk_modulus_GPa": 67.1, "shear_modulus_GPa": 40.7, "young_modulus_GPa": 102, "poisson_ratio": 0.25, "elastically_stable": true, "elastic_constants_GPa": {"C11": 117, "C12": 51.7, "C13": 27.8, "C22": 147, "C23": 37.1, "C33": 121, "C44": 25.3, "C55": 47.5, "C66": 51.2, "C15": -11.3, "C25": -14.1, "C35": -3.2, "C46": -6.8}, "density_g_per_cm3": 5.78, "hydrostatic_bulk_modulus_GPa": 65.4, "bulk_modulus_bounds_GPa": [65.4, 68.7], "shear_modulus_bounds_GPa": [38.7, 42.7], "universal_anisotropy_index": 0.57, "bulk_over_shear_modulus": 1.65, "young_moduli_along_x_y_z_GPa": [95.8, 117, 110], "linear_compressibilities_along_x_y_z_per_TPa": [5.87, 3.52, 5.9], "longitudinal_sound_speed_km_per_s": 4.58, "transverse_sound_speed_km_per_s": 2.65, "mean_sound_speed_km_per_s": 2.94, "debye_temperature_K": 342, "minimum_lattice_thermal_conductivity_W_per_m_K": 0.84}, "structure": {"cell": {"a": 7.371, "b": 6.145, "c": 7.567, "beta": 118.19}, "sites": [["Ba", "2a", 0.1379, 0, 0.3967], ["Ba", "2a", 0.2984, 0.5027, 0.1448], ["Nd", "2a", 0.4048, 0.4981, 0.6703], ["Al", "2a", 0.17, 0.9837, 0.8349], ["O", "2a", 0.0904, 0.5221, 0.3501], ["O", "2a", 0.2193, 0.016, 0.0862], ["O", "2a", 0.2305, 0.7143, 0.7981], ["O", "2a", 0.3156, 0.1716, 0.7759], ["O", "2a", 0.4988, 0.7655, 0.5144]], "relaxed_in": "r²SCAN", "starting_structure": "a calculated one from the Materials Project"}, "ground_state": {"method": "r²SCAN", "program": "our DFT code", "energy_above_hull_meV_per_atom": 14, "magnetic_order_without_4f_moments": "none"}, "run_times": {"this_property": ["Our DFT code, r²SCAN relaxation in a fixed cell for the elastic constants, 6 runs (18 atoms, 64 k-points): from 28 s (2 steps) to 2.5 min (5 steps) on 4 vCPUs, summing to 8.0 min.", "Our DFT code, r²SCAN relaxation in a fixed cell for the elastic constants, 3 runs (18 atoms, 64 k-points, 5 steps): 29 to 36 s each on 16 vCPUs (AMD EPYC), summing to 95 s.", "Together these used 57 vCPU-minutes."]}}